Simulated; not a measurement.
{"formula": "NaMgAuTe2", "space_group": "P2/c", "property": "orbital make-up of the electronic states", "method": {"name": "r²SCAN+rVV10, with Löwdin's projections of the states", "program": "our DFT code", "known_error": "In our tests on 61 crystals, our DFT code and VASP agreed within 0.05 eV on a centre and 1 point on a share nine times in ten, but another choice of orbitals often changes a share by 10 to 60% of itself, and typically moves a centre by 0.1 eV, or by 0.3 for an early metal's d and 0.7 for a metal's p."}, "notes": ["Our DFT code projects the states on free atoms' orbitals, made orthogonal by Löwdin's method, and our own script averages over energy, so counts and shares are approximate.", "A shell's centre is the mean energy of the middle 80% of its filled states, over all its element's atoms, and its marks are the means around their 10% and 90% points. Its count includes its share of the bonds, so a formally empty shell has one too.", "Energies are from the valence-band top, and states are counted down to −12 eV, or −17 for Te 5s and Te 5p. A shell may have gaps between its marks, so its centre is a mean and needn't be a level. Weight in a distant band can pull a mark far out, and the centre too.", "The shares of the highest filled and the lowest empty state are means over any states that are degenerate with them. Those within 0.3 eV can differ, since a flatter band nearby can outweigh that state.", "These states are calculated without spin–orbit coupling, which would split Au 5d and Te 5p.", "The remaining notes are on the crystal's structure and ground state.", "The gap in r²SCAN+rVV10 is typically 20 to 30% too narrow, by our tests.", "With spin–orbit coupling a gap in r²SCAN+rVV10 is usually too narrow, so it needn't be nearer the real one than the gap without."], "caution": "Some of these results are doubtful; see the notes after them.", "structure": {"cell": {"a": 7.381, "b": 5.204, "c": 7.633, "beta": 101.44}, "sites": [["Na", "2e", 0, 0.3556, 0.25], ["Mg", "2f", 0.5, 0.9721, 0.25], ["Au", "2b", 0.5, 0.5, 0], ["Te", "4g", 0.2295, 0.1759, 0.9633]], "relaxed_in": "r²SCAN+rVV10", "starting_structure": "a calculated one from the Alexandria database"}, "values": {"filled_shells": {"Au 5d": {"electrons_per_atom": 9.8, "centre_eV": -3.81, "lower_mark_eV": -4.8, "upper_mark_eV": -2.4}, "Te 5s": {"electrons_per_atom": 1.9, "centre_eV": -10.86, "lower_mark_eV": -11.3, "upper_mark_eV": -7.8}, "Te 5p": {"electrons_per_atom": 5.0, "centre_eV": -2.12, "lower_mark_eV": -4.6, "upper_mark_eV": -0.7}}, "shares_within_0.3_eV_of_the_valence_band_top_percent": {"Te 5p": 86, "Au 5d": 10, "the rest": 4}, "shares_within_0.3_eV_of_the_conduction_band_bottom_percent": {"Te 5p": 18, "Te 5s": 2, "Au 5d": 1, "the rest": 79}, "shares_of_the_highest_filled_state_percent": {"Te 5p": 88, "Au 5d": 10, "the rest": 2}, "shares_of_the_lowest_empty_state_percent": {"Te 5p": 19, "Te 5s": 1, "Au 5d": 1, "the rest": 79}}, "ground_state": {"method": "r²SCAN+rVV10", "program": "our DFT code", "energy_above_hull_meV_per_atom": 47, "magnetic_order": "none"}, "notes_on_the_results": {"notes": ["The rest of the states lies in shells that aren't named, such as most elements' outer s, or in no orbital, as between the atoms. At the conduction-band bottom it is so large that the named shells are a poor description. Most metals' empty p shells aren't projected on, so their neighbours' counts and shares take in part of that weight."]}, "run_times": {"this_property": ["Our DFT code, r²SCAN+rVV10 single point with density of states (10 atoms, 80 k-points, 704-point k-mesh for the density of states): 33 s on 16 vCPUs (Intel Xeon)."]}}